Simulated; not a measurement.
{"formula": "K2NiVS4", "space_group": "Fddd", "property": "lattice thermal conductivity", "of": {"temperature_K": 300}, "method": {"name": "the phonons' Boltzmann equation with three-phonon, four-phonon and isotope scattering but none by spins, and wave-like tunnelling between branches, on forces from r²SCAN+rVV10", "program": "The DFT code, phono3py 4.13 and FourPhonon 1.3, with our own scripts for the force constants", "known_error": "In our test of r²SCAN near 300 K on 7 crystals with such strongly damped phonons, it was typically a factor of 1.4 from the measured value, and mostly too low. None of those was a metal or a magnet, or held hydrogen."}, "notes": ["The crystal is taken as perfectly ordered, and any mixing of its elements on one kind of site, as in a solid solution, would usually lower the conductivity, and greatly if their masses differ widely.", "The conductivity is a mean over directions, for the perfect lattice as it is at 0 K, whether or not that survives to this temperature.", "The force constants were fitted to the forces in 86 randomly displaced supercells, with Born charges found by perturbation theory with PBEsol+U, on the crystal as relaxed in that, with a U of 6.2 eV on Ni and 2.4 eV on V.", "The forces are those of the antiferromagnetic state that was calculated, at 0 K. Heat that the spins carry is left out, and so is their scattering of phonons. That scattering would lower the lattice's part, above all where the spins are disordered. In our test at 300 K, MnF₂, MnO and MnTe, and NiO and Fe₂O₃ with a U, came out at 0.7 to 1.4 times their measured conductivities, but Cr₂O₃ at 3.4 times.", "The strongest bonds set the cubic forces' share, which says little of a loosely held atom.", "The carriers' medians are weighted by the heat that each mode carries, and that of the free path needn't be the product of the other two. These medians follow whichever modes still carry the heat, so more scattering can raise them.", "The carriers' speed along a direction is only its part that way, and the figures that name no direction are of the mean.", "Branches are counted from the lowest at each wavevector.", "The phonons' mesh has 540 wavevectors, and a listed mode's share of the heat is that of all its equivalent wavevectors together. The modes nearest Γ also stand for the longer waves that the mesh misses, so their shares, and those of the lowest frequencies, depend on the mesh.", "Tunnelling between branches is in the conductivity, and is left out of the shares of the heat and of the medians.", "The heat capacity and the diffusivity too are the vibrations' alone.", "Wavevectors q are in the reciprocal axes of the conventional cell.", "The remaining notes are on the crystal's structure and ground state.", "r²SCAN's large moments can open a gap in a chalcogenide or pnictide of Fe, Co or Ni that is really a metal, as FeSe is, though a real gap may also be over twice as wide.", "r²SCAN+rVV10 can choose the wrong magnetic order, or give one to a crystal that really has none."], "caution": "Some of these results are doubtful; see the notes after them.", "values": {"conductivity_W_per_m_K": 0.99, "conductivity_by_axis_W_per_m_K": {"a": 1.8, "b": 0.71, "c": 0.5}, "isotopically_pure_conductivity_W_per_m_K": 1.0, "conductivity_in_100_nm_grains_W_per_m_K": 0.89, "conductivity_by_axis_within_one_100_nm_grain_W_per_m_K": {"a": 1.7, "b": 0.58, "c": 0.43}, "frequency_below_which_heat_is_carried_in_100_nm_grains_cm-1": {"50%": 53, "90%": 138}, "percent_of_heat_by_the_lowest_three_branches_in_100_nm_grains": 41, "lattice_thermal_diffusivity_mm2_per_s": 0.63, "isochoric_heat_capacity_MJ_per_m3_K": 1.58, "heat_carriers": {"median_free_path_nm": 6.4, "median_speed_km_per_s": 2.0, "median_lifetime_ps": 2.8, "percent_of_heat_capacity_that_carries_half_the_heat": 1.7}, "heat_carriers_along_the_best_direction": {"median_speed_km_per_s": 1.8, "median_lifetime_ps": 1.9, "percent_of_heat_capacity_that_carries_half_the_heat": 2.3}, "heat_carriers_along_the_worst_direction": {"median_speed_km_per_s": 1.4, "median_lifetime_ps": 5.6, "percent_of_heat_capacity_that_carries_half_the_heat": 0.2}, "frequency_below_which_heat_is_carried_cm-1": {"50%": 49, "90%": 135}, "percent_of_heat_by_frequency_cm-1": {"0 to 20": 16, "20 to 40": 19, "40 to 60": 28, "60 to 80": 9, "80 to 100": 9, "100 to 120": 6, "120 to 140": 5, "140 to 160": 2, "160 to 180": 2, "over 180": 5}, "percent_of_heat_by_branch": {"1": 17, "2": 14, "3": 15, "4": 12, "5": 8, "6": 4, "7 to 48": 30}, "modes_that_carry_the_most_heat": [{"branch": 3, "at": "q = (0, 1/5, 0)", "equivalent_wavevectors": 2, "frequency_cm-1": 19, "speed_km_per_s": 3.5, "lifetime_ps": 36, "percent_of_heat": 3.7}, {"branch": 4, "at": "q = (1/9, 1/5, 0)", "equivalent_wavevectors": 4, "frequency_cm-1": 44, "speed_km_per_s": 5.2, "lifetime_ps": 5.1, "percent_of_heat": 2.4}, {"branch": 3, "at": "q = (1/9, 0, 0)", "equivalent_wavevectors": 2, "frequency_cm-1": 41, "speed_km_per_s": 5.6, "lifetime_ps": 6.3, "percent_of_heat": 2.3}, {"branch": 3, "at": "q = (0, 1/5, 1/3)", "equivalent_wavevectors": 4, "frequency_cm-1": 24, "speed_km_per_s": 3.1, "lifetime_ps": 14, "percent_of_heat": 1.9}, {"branch": 3, "at": "q = (0, 0, 1/3)", "equivalent_wavevectors": 2, "frequency_cm-1": 18, "speed_km_per_s": 3.6, "lifetime_ps": 18, "percent_of_heat": 1.8}, {"branch": 4, "at": "q = (1/9, 1/5, 1/3)", "equivalent_wavevectors": 8, "frequency_cm-1": 47, "speed_km_per_s": 4.0, "lifetime_ps": 3.7, "percent_of_heat": 1.8}, {"branch": 2, "at": "q = (0, 1/5, 1/3)", "equivalent_wavevectors": 4, "frequency_cm-1": 15, "speed_km_per_s": 2.0, "lifetime_ps": 22, "percent_of_heat": 1.3}, {"branch": 1, "at": "q = (1/9, 0, 1/3)", "equivalent_wavevectors": 4, "frequency_cm-1": 18, "speed_km_per_s": 2.8, "lifetime_ps": 8.3, "percent_of_heat": 1.2}], "heat_capacity_weighted_anharmonic_linewidth_percent_of_frequency": 4.5, "cubic_forces_at_classical_thermal_displacements_percent_of_harmonic": 20, "four_phonon_percent_of_heat_carrying_phonons_scattering": 15, "tunnelling_percent_of_conductivity": 20}, "structure": {"origin_choice": 2, "cell": {"a": 5.319, "b": 12.81, "c": 22.253}, "sites": [["K", "16g", 0.125, 0.125, 0.3024], ["Ni", "8a", 0.125, 0.125, 0.125], ["V", "8b", 0.125, 0.125, 0.625], ["S", "32h", 0.1181, 0.2754, 0.8213]], "relaxed_in": "r²SCAN+rVV10", "starting_structure": "a calculated one from the Alexandria database"}, "ground_state": {"method": "r²SCAN+rVV10", "program": "dft", "energy_above_hull_meV_per_atom": 0, "magnetic_order": "antiferromagnetic"}, "notes_on_the_results": {"notes": ["The conductivity would be 16% higher without four-phonon scattering, and unchanged in the relaxation-time approximation.", "Our own correction for the longest sound waves, which phono3py's mesh samples poorly, gives 8% of the conductivity.", "The grains' walls are taken to scatter every phonon. The conductivity in grains includes 0.20 W/(m K) of tunnelling, which was calculated again with the walls' scattering added to the modes' widths. The values by axis within one grain include tunnelling.", "Tunnelling isn't calculated again for the mean values without four-phonon scattering and with one isotope of each element, but is held at 0.20 W/(m K).", "By the fitted force constants, the lowest optical mode at Γ is 34 cm⁻¹, moving the atoms mostly along a, with 42% of its kinetic energy on S, 21% on K, 21% on Ni and 16% on V; and the lowest mode of the waves that double the cell, at the zone-boundary point q = (0, 0, 1), is 16 cm⁻¹, with 42% of its kinetic energy on S, 21% on K, 20% on Ni and 17% on V. Under 40 cm⁻¹ the fit can be off by tens of cm⁻¹, and can hide a weak instability. A mode can be low because its atoms are heavy, so these shares needn't show which atom is held most loosely.", "At 300 K its phonons are strongly damped. Heat then also shifts their frequencies, which is left out, and can change the value by a third or more.", "A separate calculation of its harmonic spectrum, by frozen waves, found no imaginary mode at its own wavevectors."]}, "run_times": {"this_property": ["Drawing of randomly displaced supercells: 2 s on 4 vCPUs (AMD EPYC).", "r²SCAN+rVV10 single point, 90 runs (spin-polarised): from 34 s (48 atoms, 20 k-points) to 9.7 min (80 atoms, 18 k-points) on 16 vCPUs, summing to 4.6 h.", "PBEsol+U single point, 4 runs (16 atoms, spin-polarised): from 28 s (20 k-points, light settings) to 47 s (30 k-points) on 4 vCPUs (Intel Xeon), summing to 2.4 min.", "PBEsol+U single point (16 atoms, 160 k-points, spin-polarised): 26 s on 16 vCPUs (Intel Xeon).", "PBEsol+U search for the lowest filling of the orbitals, 2 runs (16 atoms, 12 k-points, spin-polarised, light settings): 28 s to 2.1 min each on 4 vCPUs (Intel Xeon).", "PBEsol+U relaxation (16 atoms, 30 k-points, spin-polarised, 6 steps): 30 s on 16 vCPUs (Intel Xeon).", "PBEsol+U single point with band energies, 4 runs (16 atoms, 160 k-points, spin-polarised): from 17 s (bands at 15 k-points) to 59 s (bands at 42 k-points) on 16 vCPUs, summing to 2.2 min.", "PBEsol+U DFPT permittivity and Born charges with their ground state (16 atoms, 48 k-points, 320-point k-mesh for the field's response in a reduced basis, spin-polarised): 6.3 min on 32 vCPUs (Intel Xeon).", "phono3py and FourPhonon, phonon Boltzmann transport with three-phonon scattering and randomly sampled four-phonon processes, after a fit of force constants to given forces (16 atoms, 540 three-phonon q-points): 4.5 min on 16 vCPUs (Intel Xeon).", "Together these used 80 vCPU-hours."]}}